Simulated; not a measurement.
{"property": "capture of carriers at a defect's level", "host": "wurtzite GaN", "formula": "GaN", "space_group": "P6_3mc", "defect": "Ge on a site of N", "symbol": "Ge_N", "level": "(0/-1)", "series": ["Capture at the levels of Ge_N in wurtzite GaN", "Capture at the (0/-1) level of Ge_N in wurtzite GaN, alone and with a neighbouring defect", "Capture at the (0/-1) level of defects on a site of N in wurtzite GaN", "Capture at the (0/-1) level of Ge on an anion's site, in several hosts"], "method": "Every value is calculated by DFT, and not measured, in our plane-wave PAW DFT code. Each is under its method's name: the screened hybrid HSE06; DD-r²SCAN, which is r²SCAN with a share of 1/ε∞ = 0.184 of unscreened exact exchange; the middle-range hybrid HISS; or plain r²SCAN, whose gap is too narrow. The cell has 156 sites, on r²SCAN's lattice, with one mean-value k-point and smooth cutoffs centred on 480 eV (HSE06 and HISS) and 510 eV (DD-r²SCAN and r²SCAN). Each charge's start came from a search of many sites, shapes and spins in r²SCAN and HSE06. HSE06 relaxed those starts. To find two states that a downhill path joins, one charge's structure is then given the other charge and relaxed. Each method relaxed both states at those spins, and followed each along the line through the minima, with closed shells kept unpolarised. Lower electronic states were searched for at both minima's structures, and not at the other points. The points take a looser SCF tolerance than the default, which moved a test's energy by under 0.2 meV. Where the carrier leaves its orbital on the defect, the difference of the two curves is extended as a straight line. Levels have Kumagai and Oba's correction (Phys. Rev. B 89, 195205), and count from that method's own band edges. The ions beyond the cell are added, as a second vibration that a point charge displaces, to the relaxation energies, Huang–Rhys factors, light, barriers and cross-sections. Cross-sections follow Alkauskas, Yan and Van de Walle (Phys. Rev. B 90, 075202), on each method's anharmonic curves. All take HSE06's electron–phonon coupling with the bands within 26 meV of the edge, uncorrected for the cell's charge, and a point charge's Sommerfeld factor at HSE06's harmonic mean mass. That analysis is by our own code. There is no spin–orbit coupling, dispersion term, vibrational entropy or narrowing of the gap by vibrations.", "lab_check": {"result": "This kind missed most of the marks that were set before it was compared with measurements. Only its levels passed. The figures are HSE06's, mostly for Si, Ge and GaN, and no gate oxide or silicon nitride was checked.", "levels": "Passed in HSE06 and DD-r²SCAN, and missed in the other two. 55 of 57 were found, and missed by 0.13 eV on average (10% of the gap), and by up to 0.67. DD-r²SCAN's missed by 0.13, HISS's by 0.18 and r²SCAN's by 0.28. Differences within a host missed by 0.14 eV, which is 90% of their mean size, though those over 0.2 eV had the right sign in 93% of pairs. The only three in oxides (Ga₂O₃ and ZnO) were all about 0.4 eV too shallow (34 to 71% of their depth). HSE06's gaps of GaN and AlN are 8% too narrow, and the other hybrids' 5 to 16% too wide. Oxides' gaps may be further off.", "relaxation_energies": "Missed. 20 were too large by 0.17 eV on average (53% of the measured mean), as an offset and not a factor, and the other hybrids' were larger still. In GaN about 0.07 eV of that comes from how the measured ones are defined. Changes within a host were good to 28%, and those over 0.1 eV had the right sign in 96% of pairs. Ten phonon energies were 37% too low, largely as they leave out the ions beyond the cell.", "light": "Missed. All 16 energies were too low, by 0.45 eV on average (17%; DD-r²SCAN's missed by 12% and HISS's by 11%) and by up to 1.3 in ZnO, though changes over 0.2 eV within a host all had the right sign. Ten widths in GaN were within 11% on average, but their order was unreliable.", "cross_sections": "Missed badly. 30 of 44 got a value. The 16 that release under three times their relaxation energy were off by a median factor of 10, and by up to 10⁵. The other 14 were off by a median factor of about 6,000, and by up to 10¹⁰ or more, nearly all too low, as were all 7 at attractive centres.", "barriers": "Missed. The cross-sections' own had a value for only 11, which missed by 0.02 eV on average, or as much as their size. Of the 16 classical barriers on the curves, 8 were under 0.1 eV, and the rest were 0.12 to 2.3 eV. So a high barrier or a small cross-section here doesn't show that the real capture is slow."}, "known_error": "A random sample, of 69 levels of 25 defects, was repeated in HSE06 in a cell about twice as large, at one k-point. In gaps over 2 eV the levels moved by 0.3% of the gap on average, the relaxation energies by 1.5% of their mean and the barriers by 5% of theirs. In narrower gaps those were 1.3%, 7% and 27%, the last mostly in a few cases. Cross-sections typically moved under twofold, but at worst by over 10⁵ (in Ge). By the later, fuller set of those repeats, about one in nine distances between the minima, and one in seven Huang–Rhys factors, moved by 10% or more. Searching 26 crossings in all coordinates changed their barriers by about 20% of their mean, and lowered 5 by over 0.1 eV. In a small cell, VASP's HSE06 repeated 172 sums of the two relaxation energies to 0.3% of their mean in the wider gaps, and to 0.5% in the narrower. In one more it ended in another electronic state, and was 55% higher. A barrier that rests on an extended curve is rough. Searching 47 defects again, with three times the random moves, found a state that was over 0.1 eV lower at 5 of their 154 stable charges (3%), all in oxides.", "definitions": "Q is the mass-weighted distance along the straight line from the higher charge's minimum (x = 0) to the lower's (x = 1). A charge's relaxation energy is its energy at the other's structure above its own minimum. Its phonon energy is from the cell's curvature along Q about that minimum, and its Huang–Rhys factor counts the phonons in its relaxation. A barrier on the curves is the least classical energy at which the two states meet, with the carrier at its band's edge. Tunnelling or a crossing off the line can make a real activation energy far lower, and a repulsive centre's field adds to it. Marcus's is (released − λ)²/4λ, for the mean relaxation energy λ, where the two are within twofold. A capture is inverted if it releases more than the final charge's relaxation energy. Light's energies are vertical ones, between the level and that band's edge. They're given where they lie in the gap and both charges keep the carrier on the defect, and don't show that it glows. A width is at half height, for a Gaussian. It takes one vibration along the line for all those in the cell, and so is narrower than they would give wherever soft and stiff ones both take part. A cross-section is for direct capture by many phonons alone, into one final structure, and is the coefficient over √(3kT/m), with the density-of-states mass. It leaves out capture through excited or hydrogen-like states, other vibrations, Auger capture and light, so a real one can be far larger. The carrier is taken to be in its band, though many oxides trap holes by themselves. A host's atom between the sites, with an empty site beside it, has sometimes just swung aside by about 1 Å, with its bonds whole. A small v is a vacancy.", "band_gap_eV": {"HSE06": 3.21, "DD-r²SCAN": 3.69, "HISS": 4.06, "r²SCAN": 2.36}, "level_above_valence_band_eV": {"HSE06": 1.85, "DD-r²SCAN": 2.07, "HISS": 2.18, "r²SCAN": 1.37}, "distance_between_the_minima_u½Å": {"HSE06": 1.58, "DD-r²SCAN": 1.55, "HISS": 1.55, "r²SCAN": 1.57}, "longest_move_of_an_atom_Å": {"HSE06": 0.08, "DD-r²SCAN": 0.08, "HISS": 0.08, "r²SCAN": 0.08}, "part_of_each_relaxation_energy_from_ions_beyond_the_cell_eV": 0.14, "states": [{"charge": 0, "net_spin_μB": 1, "structure_in_HSE06": "One Ge lies on a 4-fold site of N, with 4 Ga at 2.24 to 2.33 Å.", "relaxation_energy_eV": {"HSE06": 0.52, "DD-r²SCAN": 0.53, "HISS": 0.58, "r²SCAN": 0.46}, "phonon_energy_meV": {"HSE06": 35, "DD-r²SCAN": 37, "HISS": 39, "r²SCAN": 33}, "Huang_Rhys_factor": {"HSE06": 12.0, "DD-r²SCAN": 12.0, "HISS": 13.0, "r²SCAN": 11.0}}, {"charge": -1, "net_spin_μB": 0, "structure_in_HSE06": "One Ge lies on a 4-fold site of N, with 4 Ga at 2.22 to 2.23 Å.", "relaxation_energy_eV": {"HSE06": 0.55, "DD-r²SCAN": 0.57, "HISS": 0.63, "r²SCAN": 0.49}, "phonon_energy_meV": {"HSE06": 38, "DD-r²SCAN": 39, "HISS": 42, "r²SCAN": 35}, "Huang_Rhys_factor": {"HSE06": 12.0, "DD-r²SCAN": 12.0, "HISS": 13.0, "r²SCAN": 12.0}}], "electron_capture": {"reaction": "Ge_N(0) + e⁻ → Ge_N(-1)", "centre": "neutral", "energy_released_eV": {"HSE06": 1.36, "DD-r²SCAN": 1.62, "HISS": 1.87, "r²SCAN": 1.0}, "Marcus's_barrier_eV": {"HSE06": 0.32, "DD-r²SCAN": 0.52, "HISS": 0.67, "r²SCAN": 0.15}, "emitted_light_eV": {"HSE06": 0.81, "DD-r²SCAN": 1.05, "HISS": 1.25, "r²SCAN": 0.51}, "its_width_at_0_K_eV": {"HSE06": 0.4, "DD-r²SCAN": 0.41, "HISS": 0.43, "r²SCAN": 0.37}, "absorbed_light_that_frees_the_carrier_eV": {"HSE06": 1.88, "DD-r²SCAN": 2.15, "HISS": 2.46, "r²SCAN": 1.46}, "doubts_on_the_cross_section": "The coupling along the line is very weak, as it is where symmetry forbids it, so other vibrations, or a band just past the edge, may carry the capture.", "direct_multiphonon_cross_section_at_300_K_cm²": {"HSE06": 9.8e-22, "DD-r²SCAN": 3.5e-23, "HISS": 2.6e-24, "r²SCAN": 2.4e-20}, "its_range_among_the_hybrids_in_decades": 2.6, "in_HSE06": {"coupling_eV_per_u½Å": 0.0003, "coupling_taken_at": "Ge_N(-1)", "Sommerfeld_factor_at_300_K": 1.0, "coefficient_at_300_K_cm³_per_s": 2.6e-14, "cross_section_cm²": {"150 K": 4.4e-22, "450 K": 2.4e-21}, "its_activation_energy_near_300_K_eV": 0.05}}, "hole_capture": {"reaction": "Ge_N(-1) + h⁺ → Ge_N(0)", "centre": "attractive", "energy_released_eV": {"HSE06": 1.85, "DD-r²SCAN": 2.07, "HISS": 2.18, "r²SCAN": 1.37}, "barrier_rests_on_an_extended_curve_in": "HSE06, DD-r²SCAN, HISS and r²SCAN", "Marcus's_barrier_eV": {"HSE06": 0.81, "DD-r²SCAN": 1.05, "HISS": 1.04, "r²SCAN": 0.42}, "emitted_light_eV": {"HSE06": 1.33, "DD-r²SCAN": 1.54, "HISS": 1.6, "r²SCAN": 0.91}, "its_width_at_0_K_eV": {"HSE06": 0.38, "DD-r²SCAN": 0.38, "HISS": 0.4, "r²SCAN": 0.35}, "absorbed_light_that_frees_the_carrier_eV": {"HSE06": 2.41, "DD-r²SCAN": 2.64, "HISS": 2.81, "r²SCAN": 1.86}, "doubts_on_the_cross_section": "In HSE06 the capture releases over three times its relaxation energy, where one vibration gives far too little, and other routes usually take over. An attractive centre often captures much faster through its hydrogen-like states.", "direct_multiphonon_cross_section_at_300_K_cm²": {"HSE06": 1.7e-20, "DD-r²SCAN": 2.4e-22, "HISS": 2.4e-22, "r²SCAN": 2e-17}, "its_range_among_the_hybrids_in_decades": 1.9, "in_HSE06": {"coupling_eV_per_u½Å": 0.035, "coupling_taken_at": "Ge_N(0)", "Sommerfeld_factor_at_300_K": 12.0, "coefficient_at_300_K_cm³_per_s": 1.7e-13, "cross_section_cm²": {"150 K": 5.9e-21, "450 K": 8.3e-20}, "its_activation_energy_near_300_K_eV": 0.08}}, "agreement_between_methods": {"the_level_lies": {"in the gap's upper half": "HSE06, DD-r²SCAN, HISS and r²SCAN"}, "the_lower_barrier_on_the_curves_is": {"the electron's": "HSE06, DD-r²SCAN, HISS and r²SCAN"}, "the_electron's_capture_is": {"inverted": "HSE06, DD-r²SCAN, HISS and r²SCAN"}, "the_hole's_capture_is": {"inverted": "HSE06, DD-r²SCAN, HISS and r²SCAN"}, "range_of_λ_among_the_hybrids_as_percent_of_its_mean": 12}, "atoms_in_HSE06": {"orbital_that_takes_the_carrier": "By Löwdin's projections at x = 0.5 and one k-point, which can make like atoms differ, it has 40% on Ge1 (mostly p), 13% on Ga4 (mostly p), 6% on N2 (mostly p), 5% on N1 (mostly p) and 5% on N3 (mostly p), and 5% on the half of the atoms that is furthest from the defect.", "bonds_and_near_distances_that_change_most_Å_from_0_to_-1": ["Ga4–Ge1 2.330 → 2.218", "Ga4–N4 1.911 → 1.963", "Ga5–N2 1.949 → 1.907", "Ga3–Ge1 2.259 → 2.219", "Ga4–N3 1.919 → 1.959", "N3–Ga6 1.942 → 1.906"], "columns": "atom | place at x = 0, in Å from the defect's middle | move to x = 1, in Å | moments at x = 0 and 1, in μB | Bader charges likewise", "nearest_atoms": ["Ge1 | 0.00 0.00 0.00 | 0.03 0.02 0.04 | 0.35 0.00 | -0.69 -0.85", "Ga1 | 0.02 0.02 -2.24 | 0.00 0.00 0.05 | 0.01 0.00 | 1.38 1.34", "Ga2 | 0.07 -2.09 0.81 | -0.05 0.03 -0.03 | 0.03 0.00 | 1.36 1.31", "Ga3 | -1.77 1.13 0.82 | -0.01 -0.07 -0.03 | 0.05 0.00 | 1.37 1.31", "Ga4 | 1.87 1.10 0.85 | -0.04 -0.04 -0.05 | 0.15 0.00 | 1.42 1.31", "N1 | -3.21 0.04 0.06 | -0.07 -0.01 0.00 | 0.06 0.00 | -1.66 -1.68", "N2 | 3.26 0.03 0.06 | 0.07 0.01 0.00 | 0.07 0.00 | -1.66 -1.68", "N3 | 1.66 2.83 0.06 | 0.04 0.04 0.00 | 0.05 0.00 | -1.66 -1.68", "N4 | 1.66 0.96 2.74 | 0.02 0.01 0.01 | 0.04 0.00 | -1.67 -1.69", "Ga5 | 4.86 0.94 0.70 | 0.02 0.01 0.00 | 0.01 0.00 | 1.68 1.68", "Ga6 | 3.25 3.75 0.70 | 0.01 0.01 0.00 | 0.01 0.00 | 1.68 1.68"]}, "curves_in_HSE06": {"columns": "x | Q in u½Å | the cell's energy in eV above its own minimum, of Ge_N(0) | of Ge_N(-1). Brackets mark a point that the curve leaves out, as one charge's electrons are changing their state there or before it, and a dash one that wasn't obtained.", "points": ["-2.73 | -4.31 | 2.587 | (4.981)", "-1.98 | -3.12 | 1.391 | 3.349", "-1.28 | -2.02 | 0.594 | 2.031", "-0.61 | -0.97 | 0.138 | 1.043", "0.00 | 0.00 | 0.000 | 0.411", "0.25 | 0.39 | 0.023 | 0.233", "0.50 | 0.79 | 0.094 | 0.105", "0.75 | 1.18 | 0.211 | 0.026", "1.00 | 1.58 | 0.376 | 0.000", "1.58 | 2.49 | (0.749) | 0.144", "2.17 | 3.43 | – | 0.607", "2.77 | 4.37 | – | 1.407", "3.39 | 5.34 | – | 2.609"]}, "host_crystal": {"primitive_cell_Å": ["3.1839 0.0000 0.0000", "-1.5920 2.7574 0.0000", "0.0000 0.0000 5.1846"], "supercell_matrix": [[3, -1, 1], [-2, -3, 2], [1, -2, -2]], "nearest_image_Å": 12.6, "means_over_directions_in_r²SCAN": {"optical_permittivity": 5.43, "static_permittivity": 9.95, "mean_longitudinal_optical_phonon_meV": 91}, "masses_of_one_band_and_valley_in_HSE06": {"electron": {"density_of_states": 0.2, "harmonic_mean": 0.2}, "hole": {"density_of_states": 1.4, "harmonic_mean": 0.51}}}, "run_times": ["HSE06 relaxation and search for lower electronic states in our DFT code, 3 runs (156 atoms): 20 to 25 s each on one H100.", "HSE06 in our DFT code: both charges' relaxations, the points of both curves, and the searches for lower electronic states (156 atoms): 195 s on one H100.", "HSE06 relaxation of the perfect supercell, and band edges in the primitive cell, in our DFT code (156 atoms): 19 s on one H200.", "HSE06 electron–phonon couplings with the band edges in our DFT code (156 atoms): 127 s on one H100.", "DD-r²SCAN in our DFT code: both charges' relaxations, the points of both curves, and the searches for lower electronic states (156 atoms): 271 s on one H100.", "DD-r²SCAN relaxation of the perfect supercell, and band edges in the primitive cell, in our DFT code (156 atoms): 17 s on one H200.", "HISS in our DFT code: both charges' relaxations, the points of both curves, and the searches for lower electronic states (156 atoms): 277 s on one H100.", "HISS relaxation of the perfect supercell, and band edges in the primitive cell, in our DFT code (156 atoms): 28 s on one H200.", "r²SCAN in our DFT code: both charges' relaxations, the points of both curves, and the searches for lower electronic states (156 atoms): 1,107 s on 32 vCPUs (AMD EPYC 9755).", "r²SCAN relaxation of the perfect supercell, and band edges in the primitive cell, in our DFT code (156 atoms): 12 s on one H200."]}